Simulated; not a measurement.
{"formula": "Cs3VOF5", "space_group": "I4mm", "property": "orbital make-up of the electronic states", "method": {"name": "r²SCAN+U (U = 1 eV on V), with Löwdin's projections of the states", "program": "our DFT code", "known_error": "In our tests on eleven compounds of Cr to Ni, VASP's U, which acts on other orbitals than our DFT code's, gave the d states 1 to 9 points more of the valence edge, in one made the lowest empty state another band's, and moved the d states' centre up by up to 0.4 eV and the anion's p down by up to 0.6 in the five where those were compared, while another choice of orbitals often changes a share by 10 to 60% of itself."}, "notes": ["Our DFT code projects the states on free atoms' orbitals, made orthogonal by Löwdin's method, and our own script averages over energy, so counts and shares are approximate.", "A shell's centre is the mean energy of the middle 80% of its filled states, over all its element's atoms, and its marks are the means around their 10% and 90% points. Its count includes its share of the bonds, so a formally empty shell has one too.", "What a shell has below the lowest energy that is counted, as in the 2s bands of N, O and F, is left out, so its count can be short.", "Energies are from the valence-band top, and states are counted down to −12 eV, or −17 for Cs 5p. A shell may have gaps between its marks, so its centre is a mean and needn't be a level. Weight in a distant band can pull a mark far out, and the centre too.", "The U lowers the filled states of the shell that it acts on and raises the empty ones, so these figures depend on its size.", "The shares of the highest filled and the lowest empty state are means over any states that are degenerate with them. Those within 0.3 eV can differ, since a flatter band nearby can outweigh that state.", "The rest of the states lies in shells that aren't named, such as most elements' outer s, or in no orbital, as between the atoms. Most metals' empty p shells aren't projected on, so their neighbours' counts and shares take in part of that weight.", "The empty d shell of Cs isn't projected on, so the other atoms' shares take in part of that weight.", "These states are calculated without spin–orbit coupling, which would split Cs 5p.", "The remaining notes are on the crystal's structure and ground state.", "In our tests on five chlorides and bromides, the gap in r²SCAN with a U was up to 1.5 eV too narrow. We have tested no fluoride, whose gap may be several eV too narrow.", "r²SCAN+U can choose the wrong magnetic order, or give one to a crystal that really has none.", "A U can give moments to a compound with one d electron that really has none, as it does the metal SrVO₃, and VO₂, whose ions really pair."], "caution": "The crystal's structure or ground state is in some doubt; see the notes after the results.", "structure": {"cell": {"a": 6.681, "c": 9.385}, "sites": [["Cs", "2a", 0, 0, 0], ["Cs", "4b", 0, 0.5, 0.2464], ["V", "2a", 0, 0, 0.4895], ["O", "2a", 0, 0, 0.3141], ["F", "2a", 0, 0, 0.7049], ["F", "8c", 0.204, 0.204, 0.5135]], "relaxed_in": "r²SCAN+U (U = 1 eV on V)", "starting_structure": "a calculated one from the Open Quantum Materials Database"}, "values": {"filled_shells": {"Cs 5p": {"electrons_per_atom": 5.9, "centre_eV": -7.86, "lower_mark_eV": -8.3, "upper_mark_eV": -6.6}, "V 3d": {"electrons_per_atom": 2.9, "centre_eV": -3.33, "lower_mark_eV": -5.2, "upper_mark_eV": 0.0}, "O 2p": {"electrons_per_atom": 4.8, "centre_eV": -2.95, "lower_mark_eV": -4.7, "upper_mark_eV": -2.4}, "F 2p": {"electrons_per_atom": 5.7, "centre_eV": -4.02, "lower_mark_eV": -5.3, "upper_mark_eV": -2.9}}, "shares_within_0.3_eV_of_the_valence_band_top_percent": {"V 3d": 78, "F 2p": 20, "the rest": 2}, "shares_within_0.3_eV_of_the_conduction_band_bottom_percent": {"V 3d": 71, "O 2p": 19, "F 2p": 5, "the rest": 5}, "shares_of_the_highest_filled_state_percent": {"V 3d": 78, "F 2p": 20, "the rest": 2}, "shares_of_the_lowest_empty_state_percent": {"V 3d": 69, "O 2p": 17, "F 2p": 4, "the rest": 10}, "other_spins_edge_below_the_valence_band_top_eV": 2.44, "other_spins_edge_above_the_conduction_band_bottom_eV": 0.75, "top_and_bottom_have_opposite_spins": false}, "ground_state": {"method": "r²SCAN+U", "program": "our DFT code", "energy_above_hull_meV_per_atom": 0, "magnetic_order": "ferromagnetic", "kind_of_order_is_decided_in_this_method": false}, "notes_on_the_results": {"notes": ["The highest energy at which Cs 5p holds most of the states is −7.27 eV, and the next band begins 1.70 eV above that.", "The remaining notes are on the crystal's structure and ground state.", "The magnetic order is undecided, since the lowest states are too close to rank with confidence.", "The gap depends on the order: in r²SCAN+U and on the same k-points, another state, with opposed spins and no net moment, has a gap that is 0.08 eV wider.", "The electrons with a U may settle in several states, and this is the lowest that a search found in this cell."]}, "run_times": {"this_property": ["Our DFT code, r²SCAN+U single point with density of states (10 atoms, 6×6×6 k-mesh, 12×12×12 k-mesh for the density of states, spin-polarised): 71 s on 16 vCPUs (Intel Xeon)."]}}